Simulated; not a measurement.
{"reaction": "[Ag(NO₃)(H₂O)₃] ⇌ [Ag(NO₃)(OH)(H₂O)]⁻ + H₂O + H⁺", "what": "Loss of a proton from Ag(I) with 1 × nitrate, at a net charge of 0", "ligand": {"name": "nitrate", "as_a_neutral_molecule": "HNO₃", "SMILES_without_its_movable_protons,_and_with_its_donors_numbered": "[O-:1][N+]([O-:2])=[O:3]"}, "about": "An equilibrium in water at 25 °C and infinite dilution, of the sort that decides what wet etches, cleans and polishes dissolve and keep in solution. A complex here has one central atom, and is given in its lowest form found, with whatever number of bound waters that has. Ions and ligands are crossed to fill series, so many of these species would really precipitate, polymerise or react further, or form too slowly to be seen, and none of that is considered.", "series": ["Loss of a proton from M(I) with 1 × nitrate, at a net charge of 0", "Loss of a proton from Ag(I) with 1 × L, at a net charge of 0", "Loss of a proton from Ag(I) with n × nitrate, at a net charge of +1 − n", "Loss of a proton from Ag(I) with 1 × nitrate, at a net charge of q"], "method": {"solvent": "There are two models of the water, both inside a continuum. The fuller one gives each solute 12 explicit outer waters, beyond any that are bound to its centre. The other has no outer waters. The continuum has no hydrogen bonds, and hydrates small or highly charged ions too weakly, so without outer waters a reaction that neutralises charge is often too favourable by many powers of ten.", "structures": "The learned potential OrbMol-v2, with a cheap continuum and corrections from DFT, searched the number of bound waters, the donors, the protons' places, the shape and the conformation. The lowest forms were then relaxed in B3LYP-D4 by PySCF, in C-PCM water with SMD's radii, with def2-SVP on H to F, def2-TZVP on heavier atoms (less the main groups' f functions), and diffuse functions on N, chalcogens and halogens. They were ranked by their free energy in ωB97M-V, the main method, less 8 kJ/mol for each bound water, which is our estimate of its gain from outer waters. The lowest was given outer waters, as were any close second and any likely form with one or two more bound waters, which may last only among outer ones. The lowest of those was then taken, by that method and the potential's vibrations, or by DFT's own where those were in doubt. It's used in every method. The model with no outer waters uses the form from which that cluster was begun, which needn't be its own lowest. Except under its clusters, a species is described below as it is with no outer waters.", "outer_waters": "The learned potential searched about 250 arrangements of the outer waters on that form, and B3LYP-D4 relaxed the whole of the likeliest cluster in which the solute keeps its protons and ligands. Its vibrations are from one-sided differences of DFT's forces, less the potential's estimate of their anharmonic error. A solute X has the chemical potential of X(H₂O)₁₂, less that of (H₂O)₁₂ at a twelfth of the liquid's concentration. One minimum so stands for the liquid's many arrangements. Bound waters may come off as it relaxes, which leaves more than 12 outer ones, and those further ones are subtracted at water's own chemical potential. The solute's conformation isn't searched again among the waters, so it may keep an inner hydrogen bond that they would really open. A free ligand, or an ion with only water's ligands, usually has the mean of two or three independent searches. Any CCSD(T) value with outer waters is ωB97M-V's, plus what CCSD(T) changes in the reaction without them, in which each proton is for this counted as H₃O⁺ less H₂O. There is none if a species has another form among the waters.", "free_energies": "All methods share the terms for nuclear motion: a rigid rotor with B3LYP-D4's unscaled harmonic vibrations, from differences of its forces, with Grimme's free-rotor entropy for modes under about 100 cm⁻¹. Small imaginary wavenumbers, which waters' nearly free turns often give, count as real. The terms include the spin's multiplicity and the symmetry number, which for a complex and its clusters is that of its donors on the nearest ideal polyhedron, halved if it's chiral and its ligand isn't. A linear complex has the whole molecule's, if that is larger. Other forms, conformers and orbital degeneracy aren't counted. Solutes are at 1 mol/L, and water is the pure liquid.", "energies": "Final energies are single points by PySCF, in the def2-TZVPD basis with density fitting, in SMD's continuum of water at 25 °C, with SMD18's radii for Br and I and at least 2 Å for each metal. Elements past Kr have def2's scalar-relativistic core potentials, and there is no other relativity, no spin–orbit coupling and no counterpoise correction. The second continuum is C-PCM, with 1.2 times the van der Waals radii (1.32 Å for H, and at least 2.4 Å for metals) and no surface tensions. The values in a vacuum are on the same structures. There most ions with two or more negative charges don't bind their last electrons, which only the basis holds in. CCSD(T) is a composite estimate of its basis limit in a vacuum, with ωB97M-V's solvation energy added: Hartree–Fock in quadruple zeta, MP2's correlation extrapolated from triple and quadruple zeta (both by PySCF), and Psi4's DLPNO-CCSD(T) less its local MP2 in triple zeta, with its normal cut-offs, but for a tight one on pairs and looser ones on triples. The bases are jun-cc-pV(n+d)Z for H, B to F and Al to Cl, cc-pwCVnZ for the d block, and aug-cc-pwCVnZ less its highest diffuse shell for the heavier p block, with core potentials from Cu on. The d block's outer cores and the heavier p block's d shells are correlated, and other cores are frozen. On 14 small reactions of ours, the local approximation was 0.014 eV (0.6% of their mean size) from canonical CCSD(T) on average, and at most 0.04 eV (3%), and bound every complex a little too weakly.", "water": "With outer waters, a water molecule's chemical potential is the step from (H₂O)₁₂ to (H₂O)₁₃, by the means of about 16 searches of each. Without them, it's that of one molecule in the continuum, at 55.34 mol/L.", "protons": "With outer waters, the proton's chemical potential is calculated, as the step from (H₂O)₁₂ to H⁺(H₂O)₁₂. Without them it isn't calculated: its hydration free energy is −1112.5 kJ/mol, which Tissandier and colleagues derived from measurements (as given by Kelly, Cramer and Truhlar, J. Phys. Chem. B 111, 408).", "properties": "Charges, spins and Wiberg's bond orders are of ωB97M-V's orbitals in SMD, in intrinsic atomic orbitals that are built on the free atoms' Hartree–Fock orbitals. The frontier levels are that calculation's too, where the lowest empty one is often a diffuse state, and the dipole is about the centre of mass.", "tests": "Of 464 species that were searched again with twice the starts, 13 came out over 14 kJ/mol lower with outer waters, which is 2.5 powers of ten in a constant, and 13 as much higher. The largest fall was 25 kJ/mol. Of 925 searches of outer waters on ions that had several, 1 ended over 25 kJ/mol above their middle one, or the lower of two. Such a stray is left out, but wouldn't be noticed in a complex with a ligand, which nearly always has only one. In 189 reactions with no outer waters, ωB97M-V/def2-QZVPPD was 2.9 kJ/mol from the main method on average (4.2% of their free energies' mean size). In 189 reactions with no outer waters, ωB97M-V by Psi4 was 0.9 kJ/mol from the main method on average (1.3% of their free energies' mean size).", "runs": "The runs below include those on rival forms, whose warnings needn't apply to the forms that are used."}, "results": [{"model": "with 12 outer waters", "equation": "[Ag(NO₃)(H₂O)₃] ⇌ [Ag(NO₃)(OH)(H₂O)]⁻ + H₂O + H⁺", "known_error": "Against 183 pKa values of complexes and oxoacids that were measured, or follow from measured constants, ωB97M-V's values with 12 outer waters were 1.6 powers of ten off on average (26% of their mean size), with a mean error of −0.3. The other methods' average misses were: PBE0-D3(BJ) 2.2, r²SCAN-D4 2.6, CCSD(T) 2.1 (on 81). Between like-charged cases that differ only in the ion or the ligand, the 1548 changes were off by 55% of their measured mean size, and 90% of the 1221 of a power of ten or more had the right sign. Within one oxidation state, the 563 changes were off by 80% of their measured mean size, and 85% of the 362 of a power of ten or more had the right sign. The check of ωB97M-V, whose marks were 2 powers of ten, 50% and 85%, was missed. For the 50 with this case's charges, the mean error was −1.0, with a standard deviation of 2.2. For the 2 with this ion, the mean error was −0.2. Too few have this ligand to give an error for those.", "scatter": "Independent searches of one solute's outer waters scatter by about 6 kJ/mol, which here is a standard deviation of about 1.4 in the value.", "pKa": {"ωB97M-V": 12.4, "PBE0-D3(BJ)": 11.5, "r²SCAN-D4": 9.3}, "agreement": "The 3 methods agree in sign, and span 3.1, or 25% of ωB97M-V's value. They share the structures and the model of the water, whose errors aren't in that spread."}, {"model": "with no outer waters", "equation": "[Ag(NO₃)(H₂O)₃] ⇌ [Ag(NO₃)(OH)]⁻ + 2 H₂O + H⁺", "known_error": "Against 184 pKa values of complexes and oxoacids that were measured, or follow from measured constants, ωB97M-V's values with no outer waters were 3.7 powers of ten off on average (61% of their mean size), with a mean error of −1.6. The other methods' average misses were: PBE0-D3(BJ) 3.7, r²SCAN-D4 3.6, LC-ωPBE-D3(BJ) 3.8, CCSD(T) 4.3 (on 98). Between like-charged cases that differ only in the ion or the ligand, the 1583 changes were off by 91% of their measured mean size, and 87% of the 1256 of a power of ten or more had the right sign. Within one oxidation state, the 564 changes were off by 118% of their measured mean size, and 85% of the 363 of a power of ten or more had the right sign. The check of ωB97M-V, whose marks were 2 powers of ten, 50% and 85%, was missed. For the 51 with this case's charges, the mean error was −1.4, with a standard deviation of 3.9. For the 2 with this ion, the mean error was −2.1. Too few have this ligand to give an error for those.", "pKa": {"ωB97M-V": 9.3, "PBE0-D3(BJ)": 10.6, "r²SCAN-D4": 8.7, "LC-ωPBE-D3(BJ)": 10.7, "CCSD(T)": 8.9}, "agreement": "The 5 methods agree in sign, and span 2.0, or 22% of ωB97M-V's value. They share the structures and the model of the water, whose errors aren't in that spread.", "in_another_continuum": {"ωB97M-V in C-PCM": 10.7}}], "free_energy's_parts_kJ_per_mol": {"ωB97M-V energy in a vacuum": 1406.9, "ωB97M-V SMD solvation": -145.1, "the protons' cited hydration": -1112.5, "B3LYP-D4 nuclear motion, with spin and symmetry": -96.2, "total with no outer waters": 53.1, "ωB97M-V change to the model with outer waters": 17.9, "total with 12 outer waters": 70.9}, "species": [{"species": "[Ag(NO₃)(H₂O)₃]", "spin": "singlet", "coordination_number": 4, "shape": "distorted tetrahedral", "bonds_to_the_centre": [{"donor": "O of NO₃", "B3LYP-D4_lengths_Å": [2.537], "ωB97M-V_bond_orders": [0.07]}, {"donor": "H₂O", "B3LYP-D4_lengths_Å": [2.336, 2.39, 2.412], "ωB97M-V_bond_orders": [0.13, 0.1, 0.1]}], "ωB97M-V_charges_e": {"Ag": 0.77, "NO₃": -0.89, "H₂O, on average": 0.04}, "most_positive_proton": {"on": "O", "ωB97M-V_charge_e": 0.426, "B3LYP-D4_bond_length_Å": 0.971}, "ωB97M-V_levels_eV": {"highest filled": -9.85, "lowest empty": 0.309}, "ωB97M-V_dipole_D": 17.1, "ωB97M-V_SMD_solvation_energy_kJ_per_mol": -146.2, "CCSD_T1_diagnostic": 0.0144, "B3LYP-D4_zero_point_energy_kJ_per_mol": 226.2, "symmetry_number": 3, "searched": {"relaxations by the learned potential": 528, "constitutions ranked by DFT": 23, "forms that DFT began to relax": 13}, "other_forms": [{"form": "[Ag(NO₃)(H₂O)₂]", "spin": "singlet", "shape": "seesaw", "donors": {"O of NO₃": 2, "H₂O": 2}, "free_energy_above_it_with_no_outer_waters_kJ_per_mol": {"ωB97M-V": -9.4, "PBE0-D3(BJ)": -8.4, "r²SCAN-D4": -7.5, "LC-ωPBE-D3(BJ)": -12.0}}, {"form": "[Ag(NO₃)(H₂O)]", "spin": "singlet", "shape": "linear", "donors": {"O of NO₃": 1, "H₂O": 1}, "free_energy_above_it_with_no_outer_waters_kJ_per_mol": {"ωB97M-V": -6.1, "PBE0-D3(BJ)": -8.1, "r²SCAN-D4": -4.7, "LC-ωPBE-D3(BJ)": -12.3}}], "B3LYP-D4_harmonic_wavenumbers_cm⁻¹": "10i 5i 17 26 31 34 36 66 94 126 187 194 231 249 348 361 383 414 436 479 717 739 807 825 1108 1341 1403 1577 1578 1588 3406 3760 3761 3806 3835 3838", "B3LYP-D4_atoms_Å": "Ag 0.000 0.000 0.000; O -0.503 -1.424 -2.038; N -0.820 -1.028 -3.186; O -1.226 0.151 -3.358; O -0.738 -1.801 -4.156; O -0.979 1.770 -1.169; O 2.235 -0.281 0.797; O -0.876 -1.589 1.590; H 2.500 0.472 1.349; H -1.801 -1.804 1.387; H -0.323 2.459 -1.356; H -0.905 -1.201 2.479; H -1.102 1.284 -2.021; H 2.275 -1.047 1.393", "forms_compared_with_outer_waters": {"about": "Each is from its own search, and as DFT left it. Their free energies are by ωB97M-V and the learned potential's vibrations, and are unsure by about 10 kJ/mol. ", "forms": [{"form": "[Ag(NO₃)(H₂O)₃]", "spin": "singlet", "shape": "tetrahedral", "donors": {"O of NO₃": 1, "H₂O": 3}, "free_energy_kJ_per_mol": 0}, {"form": "[Ag(NO₃)(H₂O)₂]", "spin": "singlet", "shape": "T-shaped", "donors": {"O of NO₃": 1, "H₂O": 2}, "free_energy_kJ_per_mol": 22}]}, "its_clusters_with_outer_waters": [{"hydrogen_bonds_given_to_the_outer_waters": 6, "hydrogen_bonds_taken_from_them": 6, "ωB97M-V_charge_on_them_e": 0.09, "B3LYP-D4_bonds_to_the_centre_Å": {"O of NO₃": [2.347], "H₂O": [2.405, 2.448, 2.468]}, "ωB97M-V_chemical_potential_less_that_with_no_outer_waters_kJ_per_mol": -1.6}], "the_first_cluster's_B3LYP-D4_atoms_Å": "Ag 0.000 0.000 0.000; O 0.068 -1.481 -1.819; N -1.012 -1.624 -2.485; O -1.995 -0.919 -2.195; O -1.050 -2.457 -3.396; O -0.412 2.353 -0.277; O 2.050 0.010 1.374; O -1.181 -0.661 2.040; H 1.656 0.457 2.156; H -2.040 -0.173 2.034; H 0.446 2.759 -0.557; H -0.619 -0.161 2.671; H -0.961 2.319 -1.102; H 2.161 -0.946 1.621; O -1.626 1.950 -2.681; H -1.795 0.997 -2.565; H -0.737 2.000 -3.115; O -0.373 -3.299 2.110; H -0.778 -2.405 2.062; H -0.601 -3.749 1.262; O 1.962 3.297 -1.212; H 2.604 2.575 -0.993; H 2.366 4.125 -0.915; O 0.492 1.147 3.364; H 0.658 1.295 4.306; H -0.090 1.886 3.062; O -0.810 -4.667 -0.255; H -1.522 -4.310 -0.807; H 0.021 -4.449 -0.743; O 0.945 2.230 -3.633; H 1.405 1.367 -3.498; H 1.289 2.775 -2.896; O 2.302 -0.108 -2.983; H 1.575 -0.665 -2.647; H 2.737 0.245 -2.174; O 3.409 1.061 -0.695; H 2.996 0.677 0.121; H 4.367 1.047 -0.547; O -1.291 2.871 2.195; H -0.986 2.798 1.252; H -1.391 3.818 2.376; O -3.337 1.027 1.988; H -3.909 1.004 2.770; H -2.728 1.790 2.135; O 2.247 -2.628 1.913; H 2.672 -2.838 2.758; H 1.301 -2.923 2.015; O 1.517 -3.840 -1.492; H 1.706 -4.268 -2.340; H 1.117 -2.976 -1.729"}, {"species": "[Ag(NO₃)(OH)]⁻", "spin": "singlet", "coordination_number": 2, "shape": "linear", "opposite_each_other": ["O of NO₃ and OH"], "bonds_to_the_centre": [{"donor": "O of NO₃", "B3LYP-D4_lengths_Å": [2.167], "ωB97M-V_bond_orders": [0.19]}, {"donor": "OH", "B3LYP-D4_lengths_Å": [2.078], "ωB97M-V_bond_orders": [0.33]}], "ωB97M-V_charges_e": {"Ag": 0.69, "NO₃": -0.88, "OH": -0.81}, "most_positive_proton": {"on": "O", "ωB97M-V_charge_e": 0.366, "B3LYP-D4_bond_length_Å": 0.969}, "ωB97M-V_levels_eV": {"highest filled": -9.249, "lowest empty": 0.683}, "ωB97M-V_dipole_D": 3.98, "ωB97M-V_SMD_solvation_energy_kJ_per_mol": -229.8, "CCSD_T1_diagnostic": 0.0184, "B3LYP-D4_zero_point_energy_kJ_per_mol": 70.2, "symmetry_number": 1, "searched": {"relaxations by the learned potential": 176, "constitutions ranked by DFT": 9, "forms that DFT began to relax": 9}, "B3LYP-D4_harmonic_wavenumbers_cm⁻¹": "38i 62 69 116 130 235 434 676 733 757 818 1088 1321 1458 3797", "B3LYP-D4_atoms_Å": "Ag 0.000 0.000 0.000; O -0.363 0.019 -2.137; N 0.659 0.152 -2.899; O 1.785 0.271 -2.394; O 0.480 0.157 -4.123; O 0.290 -0.007 2.058; H -0.562 -0.227 2.463", "forms_compared_with_outer_waters": {"about": "Each is from its own search, and as DFT left it. Their free energies are by ωB97M-V and B3LYP-D4's vibrations, since the learned potential's were in doubt here.", "forms": [{"form": "[Ag(NO₃)(OH)(H₂O)]⁻", "spin": "singlet", "shape": "T-shaped", "donors": {"O of NO₃": 1, "OH": 1, "H₂O": 1}, "free_energy_kJ_per_mol": 0}, {"form": "[Ag(NO₃)(OH)]⁻", "spin": "singlet", "shape": "linear", "donors": {"O of NO₃": 1, "OH": 1}, "free_energy_kJ_per_mol": 3}]}, "its_clusters_with_outer_waters": [{"its_form_in_this_cluster": {"form": "[Ag(NO₃)(OH)(H₂O)]⁻", "spin": "singlet", "shape": "T-shaped", "donors": {"O of NO₃": 1, "OH": 1, "H₂O": 1}}, "hydrogen_bonds_given_to_the_outer_waters": 1, "hydrogen_bonds_taken_from_them": 5, "ωB97M-V_charge_on_them_e": -0.3, "B3LYP-D4_bonds_to_the_centre_Å": {"O of NO₃": [2.214], "OH": [2.137], "H₂O": [2.87]}, "ωB97M-V_chemical_potential_less_that_with_no_outer_waters_kJ_per_mol": -8.8}], "the_first_cluster's_B3LYP-D4_atoms_Å": "Ag 0.000 0.000 0.000; O 2.010 0.526 -0.766; N 2.089 0.738 -2.013; O 1.078 0.690 -2.720; O 3.215 0.993 -2.499; O -1.845 -0.465 0.973; H -2.594 -0.319 0.376; O 1.036 0.511 3.135; H 0.064 0.549 3.279; H 1.205 -0.394 2.775; O 4.142 -1.802 -2.315; H 3.382 -2.049 -2.897; H 4.152 -0.828 -2.341; O 3.608 3.667 -1.566; H 3.705 2.774 -1.952; H 4.050 4.269 -2.184; O 1.425 -2.059 2.240; H 1.970 -2.197 1.438; H 0.529 -2.409 2.014; O -1.738 0.831 3.193; H -1.872 0.328 2.314; H -2.359 0.447 3.828; O 3.573 3.886 1.270; H 3.648 3.822 0.296; H 2.662 3.573 1.462; O 1.853 -2.468 -3.719; H 1.273 -2.557 -2.925; H 1.877 -3.351 -4.116; O -1.435 3.513 2.802; H -1.629 2.563 3.007; H -1.374 3.950 3.665; O -1.147 -2.905 1.637; H -1.510 -2.000 1.381; H -1.640 -3.167 2.429; O 0.794 3.652 -1.005; H 0.842 3.280 -0.098; H 1.730 3.726 -1.278; O 0.529 -2.496 -1.313; H -0.122 -3.144 -1.005; H 1.336 -2.656 -0.770; O 2.968 -2.705 -0.027; H 3.467 -2.337 -0.804; H 3.312 -3.602 0.098; O 1.010 2.843 1.670; H 0.189 3.203 2.079; H 1.111 1.953 2.088"}], "run_times": ["a search by a learned potential (OrbMol-v2, with a cheap continuum), with single points by B3LYP-D4 in C-PCM water in PySCF, 2 runs (3 to 11 atoms): 18 to 150 s each on 8 vCPUs (AMD EPYC).", "relaxation of the likeliest forms by B3LYP-D4 in C-PCM water, in PySCF, 4 runs (11 to 14 atoms): 154 to 433 s each on 8 vCPUs (AMD EPYC, Intel Xeon).", "a search by a learned potential (OrbMol-v2, with a cheap continuum), with single points and forces by B3LYP-D4 in C-PCM water in PySCF, 3 runs (11 to 14 atoms): 129 to 249 s each on 8 vCPUs (AMD EPYC).", "relaxation of the likeliest forms by B3LYP-D4 in C-PCM water, in PySCF (3 atoms): 17 s on 4 vCPUs (AMD EPYC).", "vibrations by B3LYP-D4 in C-PCM water, in PySCF, 4 runs (3 to 11 atoms): 5 to 240 s each on 4 vCPUs (AMD EPYC).", "def2-TZVPD single points in PySCF, in four functionals in SMD water, and in ωB97M-V also in C-PCM and a vacuum, 8 runs (3 to 14 atoms): 11 to 291 s each on 4 vCPUs (AMD EPYC).", "vibrations by B3LYP-D4 in C-PCM water, in PySCF (14 atoms): 158 s on 16 vCPUs (Intel Xeon).", "a search of outer waters by a learned potential (OrbMol-v2, with a cheap continuum), 4 runs (43 to 50 atoms): 721 to 992 s each on 32 vCPUs (AMD EPYC).", "relaxation with outer waters by B3LYP-D4 in C-PCM water, in PySCF, 4 runs (43 to 50 atoms): 740 to 2,659 s each on 16 vCPUs (AMD EPYC, Intel Xeon).", "def2-TZVPD single points in PySCF, in three functionals in SMD water, 4 runs (43 to 50 atoms): 685 to 938 s each on 16 vCPUs (AMD EPYC, Intel Xeon).", "vibrations with outer waters by B3LYP-D4 in C-PCM water, in PySCF, 5 runs (43 to 50 atoms): 1,566 to 2,135 s each on 32 vCPUs (AMD EPYC, Intel Xeon).", "a search for forms with more bound waters by a learned potential (OrbMol-v2, with a cheap continuum), with single points by B3LYP-D4 in C-PCM water in PySCF (13 atoms): 56 s on 8 vCPUs (AMD EPYC)."]}